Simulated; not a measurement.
{"formula": "SrScSn", "space_group": "P4/nmm", "property": "a calculation that gave no result", "of": {"calculation": "magnetocrystalline anisotropy", "settings": {"functional": "r2SCAN", "self-consistent": false}}, "method": {"name": "magnetocrystalline anisotropy, for the crystal as relaxed in r²SCAN", "program": "dft"}, "notes": ["The remaining notes are on the crystal's structure and ground state.", "r²SCAN can give a metal moments that are too large, or that the real one lacks, and can choose the wrong order."], "caution": "The crystal's structure or ground state is in some doubt; see the notes after the results.", "structure": {"origin_choice": 2, "cell": {"a": 4.756, "c": 8.34}, "sites": [["Sr", "2c", 0.25, 0.25, 0.347], ["Sc", "2a", 0.75, 0.25, 0], ["Sn", "2c", 0.25, 0.25, 0.7737]], "relaxed_in": "r²SCAN", "starting_structure": "a calculated one from the Alexandria database"}, "ground_state": {"method": "r²SCAN", "program": "dft", "energy_above_hull_meV_per_atom": 0, "magnetic_order": "ferromagnetic", "kind_of_order_is_decided_in_this_method": false}, "notes_on_the_results": {"notes": ["The anisotropy is not settled, since the spins' response to spin–orbit coupling could not be solved.", "The remaining notes are on the crystal's structure and ground state.", "The magnetic order is undecided, since the lowest states are too close to rank with confidence."]}, "run_times": {"this_calculation": ["r²SCAN single point with force-theorem magnetic anisotropy, stopped by an error (6 atoms, 216 k-points, spin-polarised): 14 s on 16 vCPUs (AMD EPYC)."]}}